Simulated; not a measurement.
{"formula": "Sr2RhGa7", "space_group": "P-4m2", "property": "orbital make-up of the electronic states", "method": {"name": "r²SCAN, with Löwdin's projections of the states", "program": "our DFT code", "known_error": "In our tests on 61 crystals, our DFT code and VASP agreed within 0.05 eV on a centre and 1 point on a share nine times in ten, but another choice of orbitals often changes a share by 10 to 60% of itself, and typically moves a centre by 0.1 eV, or by 0.3 for an early metal's d and 0.7 for a metal's p."}, "notes": ["Our DFT code projects the states on free atoms' orbitals, made orthogonal by Löwdin's method, and our own script averages over energy, so counts and shares are approximate.", "A shell's centre is the mean energy of the middle 80% of its filled states, over all its element's atoms, and its marks are the means around their 10% and 90% points. Its count includes its share of the bonds, so a formally empty shell has one too.", "Energies are from the Fermi level, and states are counted down to −12 eV, or −17 for Ga 4s and Ga 4p. A shell may have gaps between its marks, so its centre is a mean and needn't be a level. Weight in a distant band can pull a mark far out, and the centre too.", "Densities of states are of both spins, and are converged to about 5%, except beside narrow peaks and in dips. Those at the Fermi level are averaged over about 0.1 eV, so beside a steep edge they take in its tail.", "The rest of the states lies in shells that aren't named, such as most elements' outer s, or in no orbital, as between the atoms. Most metals' empty p shells aren't projected on, so their neighbours' counts and shares take in part of that weight.", "The empty d shell of Sr is projected on for the shares, and not for the counts.", "The d shell of Sr is wide enough to take in part of the neighbours' states, so its weight at the Fermi level can be too high."], "structure": {"cell": {"a": 4.332, "c": 10.782}, "sites": [["Sr", "2g", 0, 0.5, 0.2473], ["Rh", "1a", 0, 0, 0], ["Ga", "1b", 0.5, 0.5, 0], ["Ga", "1c", 0.5, 0.5, 0.5], ["Ga", "1d", 0, 0, 0.5], ["Ga", "2g", 0, 0.5, 0.6357], ["Ga", "2g", 0, 0.5, 0.8755]], "relaxed_in": "r²SCAN", "starting_structure": "a calculated one from the Alexandria database"}, "values": {"filled_shells": {"Rh 4d": {"electrons_per_atom": 8.5, "centre_eV": -2.02, "lower_mark_eV": -3.6, "upper_mark_eV": -0.6}, "Ga 4s": {"electrons_per_atom": 1.1, "centre_eV": -6.67, "lower_mark_eV": -9.7, "upper_mark_eV": -2.3}, "Ga 4p": {"electrons_per_atom": 2.3, "centre_eV": -3.25, "lower_mark_eV": -7.9, "upper_mark_eV": -0.6}}, "states_at_the_fermi_level_per_eV_per_atom": 0.45, "mean_states_per_eV_per_atom_in_ranges_from_the_fermi_level": {"−1.5 to 0 eV": 0.47, "−0.3 to 0 eV": 0.55, "0 to 0.3 eV": 0.34, "0 to 1.5 eV": 0.28}, "shares_at_the_fermi_level_percent": {"Ga 4p": 48, "Rh 4d": 20, "Sr 4d": 17, "Ga 4s": 10, "the rest": 5}, "states_at_the_fermi_level_per_eV_per_atom_of_its_element": {"Sr 4d": 0.38, "Rh 4d": 0.92, "Ga 4s": 0.062, "Ga 4p": 0.31}}, "ground_state": {"method": "r²SCAN", "program": "our DFT code", "energy_above_hull_meV_per_atom": 60, "magnetic_order": "none"}, "notes_on_the_results": {"notes": ["Within 1.5 eV of the Fermi level the density of states, per eV and atom and averaged over about 0.1 eV, is highest (0.59) at the lower end of that range. Within 1.5 eV of the Fermi level it is lowest (0.15) at +1.40 eV."]}, "run_times": {"this_property": ["Our DFT code, r²SCAN single point with density of states, 2 runs (10 atoms, 256 k-points, 1,350-point k-mesh for the density of states): 30 to 32 s each on 16 vCPUs (AMD EPYC).", "Of these, the runs added for the analysis of the shells (methods run: r²SCAN) used 8.0 vCPU-minutes.", "Of these, the runs added for the analysis of the Fermi level (methods run: r²SCAN) used 8.5 vCPU-minutes.", "A calculation may also rest on runs that weren't added for it."]}}